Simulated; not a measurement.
{"formula": "SrPb2CrF8", "space_group": "P-1", "property": "band gap", "method": {"name": "HSE06, without phonons or spin–orbit coupling, but for the values that name the coupling", "program": "dft", "known_error": "In our tests on 44 magnetic insulators of 3d metals, HSE06 missed the measured gap, mostly an edge of absorption, by 0.7 eV on average, and was usually too wide."}, "notes": ["The least direct gap is taken within one spin.", "Excitations within a partly filled d shell can absorb light far below this gap.", "That is with the moments along c, and is only an estimate, since a magnet's band edges may be other states in the two methods.", "Coordinates of k are in the reciprocal axes of the conventional cell.", "The remaining notes are on the crystal's structure and ground state.", "r²SCAN+U can choose the wrong magnetic order, or give one to a crystal that really has none."], "caution": "The crystal's structure or ground state is in some doubt; see the notes after the results.", "values": {"band_gap_eV": 3.79, "gap_type": "between opposite spins", "valence_top_at": "zone-boundary point k = (0, 0, 0.5)", "conduction_bottom_at": "zone-boundary point k = (0, 0.5, 0)", "least_direct_gap_eV": 3.92, "least_direct_gap_at": "zone-boundary point k = (0, 0.5, 0)", "band_gap_with_spin_orbit_eV": 3.48, "sizes_of_the_largest_moments_within_atomic_spheres_μB": {"Cr": 3.08}}, "structure": {"cell": {"a": 4.203, "b": 5.763, "c": 8.09, "alpha": 84.47, "beta": 86.52, "gamma": 86.14}, "sites": [["Sr", "1a", 0, 0, 0], ["Pb", "2i", 0.4776, 0.4811, 0.2555], ["Cr", "1b", 0, 0, 0.5], ["F", "2i", 0.0366, 0.323, 0.7777], ["F", "2i", 0.0216, 0.1627, 0.2741], ["F", "2i", 0.3801, 0.7857, 0.4564], ["F", "2i", 0.5007, 0.7502, 0.9985]], "relaxed_in": "r²SCAN+U (U = 1 eV on Cr)", "starting_structure": "a calculated one from the Alexandria database"}, "ground_state": {"method": "r²SCAN+U", "program": "dft", "energy_above_hull_meV_per_atom": 62, "band_gap_eV": 2.72, "band_gap_with_spin_orbit_eV": 2.41, "magnetic_order": "ferromagnetic", "kind_of_order_is_decided_in_this_method": false}, "notes_on_the_results": {"notes": ["The valence top is in the majority spin, and the conduction bottom in the other.", "The gap with spin–orbit coupling is HSE06's, less the 0.31 eV that the coupling takes from the gap in r²SCAN+U on this structure.", "The remaining notes are on the crystal's structure and ground state.", "The magnetic order is undecided, since the lowest states are too close to rank with confidence."]}, "run_times": {"this_property": ["HSE06 single point with band energies (12 atoms, 36 k-points, bands at 4 k-points, spin-polarised): 27 s on 16 vCPUs (Intel Xeon)."]}}